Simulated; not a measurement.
{"material": "amorphous In₇₆Zn₂₄ oxide", "nominal_atomic_percent": {"In": 31.93, "O": 57.98, "Zn": 10.08}, "how_its_cells_were_made": "The learned potential PET-MAD-S 1.6 cooled 6 melts of about 100 atoms (starting temperature 3200 to 3700 K) at 70 to 80 K/ps, with its pressure corrected to DFT's, to 45% of their starting temperature, and then to 300 K in a few ps. VASP, in r²SCAN+rVV10 without spin, then relaxed each glass's atoms and volume at 0 K. Springs kept the hot anions from pairing. So fast a quench leaves more disorder than a real glass has, and the composition may really crystallise or unmix.", "cells": 6, "density": {"method": "The volume that VASP's r²SCAN+rVV10 gave after the learned potential's quench.", "known_error": "It was 4% from the measured density (root mean square) in 45 oxide glasses and dense films.", "g_per_cm3": 6.65}, "thermal_conductivity": {"method": "Calculated by the harmonic theory of Allen and Feldman, in r²SCAN+rVV10 without spin, by our plane-wave PAW DFT code. That relaxed each cell's atoms again at its volume, to 0.003 eV/Å, and found its force constants by perturbation theory, at 500 eV and Γ. They were interpolated to 4×4×4 wavevectors, with the long-ranged forces of the Born charges. A mode's diffusivity sums its couplings to the others by the heat flux, and we gave that sum's delta function a Gaussian's standard deviation of 0.95 to 0.98 meV, which is four spacings of the lower half of the modes. The modes have Bose–Einstein statistics, and the structure is frozen at every temperature. Anharmonicity, the long free paths of sound waves, any electrons' heat and a film's interfaces are left out.", "known_error": "It usually reads low, and it failed its check on films. For about 55 bulk oxide glasses at room temperature, it gave a median 0.8 of the measured value, and 0.65 to 1.1 for eight in ten. About a quarter of those were measured as diffusivities, which we multiplied by our own heat capacities. For 19 oxide and nitride films the median was 0.8 too, but that range was 0.5 to 1.6, and it predicted the changes between one laboratory's films no better than assuming none. In–Zn and In–Ga–Zn oxides read 0.45 to 0.75, and no oxide of Hf or Zr could be checked. Other temperatures are nearly unchecked, and the cold values can be much lower still, as Si₃N₄'s was at 100 K.", "numerical_tests": "In tests on three to fourteen oxide cells each, other k-points, a higher cutoff or HSE06 moved the value at 300 K by under 2%. Twice the atoms moved Al₂O₃'s by 2%, and SiO₂'s by −1 ± 8%. VASP's force constants, with our own sum, agreed within 3% in two cells.", "cautions": ["Some of these results are doubtful; see the notes after them."], "at_300_k_w_per_m_k": 0.8, "its_standard_error_over_the_cells": 0.02, "by_cell_at_300_k_w_per_m_k": {"1": 0.761, "2": 0.801, "3": 0.858, "4": 0.84, "5": 0.754, "6": 0.784}, "thermal_diffusivity_at_300_k_mm2_per_s": 0.316, "by_temperature_w_per_m_k": {"100 K": 0.458, "150 K": 0.598, "200 K": 0.693, "250 K": 0.757, "300 K": 0.8, "400 K": 0.851, "500 K": 0.878, "600 K": 0.894}, "notes_on_the_results": {"cautions": ["In cells 1 and 3, the Bragg reflections are near or over our limit for a glass, so there may be some crystalline order."]}}, "minimum_thermal_conductivity": {"method": "Cahill and Pohl's formula, for comparison, with the speeds of sound from Voigt's averages of VASP's r²SCAN+rVV10 elastic constants. For those a learned potential proposed how the ions follow a strain.", "known_error": "For about 75 oxides and nitrides, the value at 300 K was a median 1.0 times the measured one, and 0.7 to 1.6 for eight in ten. Such cells' Young's moduli average about a fifth under the measured ones, so the speeds are probably a tenth low.", "longitudinal_and_transverse_speeds_km_per_s": [4.97, 2.48], "at_300_k_w_per_m_k": 0.89, "at_high_temperature_w_per_m_k": 0.99}, "thermodynamics": {"method": "Our harmonic sums over the same r²SCAN+rVV10 modes of our DFT code, at constant volume.", "known_error": "They weren't checked against measurements. They leave out anharmonicity, expansion, the glass transition and the configurational entropy.", "heat_capacity_j_per_g_k": {"100 K": 0.176, "150 K": 0.253, "200 K": 0.311, "250 K": 0.352, "300 K": 0.381, "400 K": 0.416, "500 K": 0.435, "600 K": 0.446}, "vibrational_entropy_at_300_k_j_per_k_and_mole_of_atoms": 22.8, "zero_point_energy_mev_per_atom": 58.9}, "vibrations": {"method": "Our sums over the same harmonic r²SCAN+rVV10 modes and Allen–Feldman diffusivities of our DFT code, with the cells pooled. A participation ratio is 1 where all atoms share a mode's energy equally.", "known_error": "They weren't checked against measurements. In four cells of various glasses, VASP's wavenumbers agreed within about 5 cm⁻¹ (root mean square). So small a cell describes the lowest band poorly, and overstates a localised mode's participation ratio.", "columns": ["per cent of the modes", "their mean diffusivity in mm²/s", "per cent of the conductivity at 300 K", "their mean participation ratio at Γ", "per cent of the infrared intensity at Γ, by the Born charges of every cell"], "by_wavenumber_per_cm": {"0 to 50": [1.9, 0.858, 6.4, 0.19, 0.3], "50 to 100": [10.5, 0.444, 18.1, 0.29, 1.4], "100 to 150": [13.4, 0.404, 20.8, 0.32, 2.5], "150 to 200": [9.8, 0.379, 13.8, 0.36, 3.7], "200 to 250": [8.6, 0.266, 8.2, 0.35, 5.8], "250 to 300": [6.8, 0.175, 4.0, 0.3, 9.5], "300 to 350": [6.8, 0.218, 4.8, 0.25, 14.8], "350 to 400": [6.7, 0.268, 5.5, 0.27, 17.6], "400 to 450": [7.0, 0.272, 5.4, 0.27, 18.2], "450 to 500": [7.1, 0.267, 4.9, 0.29, 10.2], "500 to 550": [7.0, 0.233, 3.9, 0.26, 6.7], "550 to 600": [6.2, 0.193, 2.6, 0.21, 4.4], "600 to 650": [5.0, 0.126, 1.3, 0.14, 2.9], "650 to 700": [2.8, 0.055, 0.3, 0.06, 1.8], "700 to 750": [0.4, 0.009, 0.0, 0.02, 0.4]}}, "dielectric_response": {"method": "Perturbation theory in r²SCAN+rVV10 by our DFT code, on a shifted 2×2×2 mesh, with the ions' part from the harmonic modes at Γ. One soft mode can dominate that part in a cell, so these are medians over every cell.", "known_error": "These weren't themselves checked against measurements. In 356 oxide cells both constants were a median 2% above those of a method in VASP, whose static constant erred by about 25% against measured oxides. That one was 1.6 to 1.8 times too high for five of nine films with much La or Zr, and only 0.4 to 0.6 of the four highest measured constants, those of Nb₂O₅, SrTa₂O₆, LaLuO₃ and a bismuth borate.", "electronic_dielectric_constant": 4.54, "static_dielectric_constant": 15.7, "mean_born_charges_e": {"In": 3.22, "O": -2.15, "Zn": 2.16}}, "run_times": ["r²SCAN+rVV10 relaxation, perturbation theory with a field and Allen–Feldman sums in our DFT code, 6 runs (100 atoms): 611 to 729 s each on 16 vCPUs (AMD EPYC)."]}